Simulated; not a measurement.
{"material": "amorphous SiO₂/largely crystalline HfO₂ with an oxide layer of 75% Sn and 25% Tm", "family": "dipole layers between amorphous silica and largely crystalline hafnia", "design": {"dopant": "Sn", "codopant": "Tm", "share": 25}, "added_cations_1e14_per_cm2": {"Sn": 5.44, "Tm": 1.81}, "method": "Learned potentials made this structure. NEP89 quenched the two films, and PET-MAD relaxed them, and then, with every mass set to 25 u, melted the middle of the stack at 5000 K, held it at 3200 K for 4.5 ps, cooled it to 1400 K in 9 ps and then to 100 K, and relaxed it. r²SCAN in our DFT code at 500 eV (PAW, Γ point, dipole correction) then relaxed it for up to 12 steps, towards 0.12 eV/Å. Atoms tagged 0 stayed where the potentials put them, and those tagged 2 moved as one body. The undoped stacks' and crystalline oxides' values were calculated beforehand in our DFT code, with the same PAW files. A threshold shift is the vacuum step of a blank, which is the same stack with a layer of HfO₂, less this stack's. The learned potential is poor for open 4f shells, so it melted Lu in place of Tm, and only the DFT relaxation tells the two apart. There Tm is trivalent, with its 4f electrons held in the core, so their levels are left out of the gap.", "check_against_measurements": "This method missed its check: for six elements, differences between mean shifts were 0.32 V off, where 0.25 was allowed and predicting no change gives 0.44. That supports a large change's direction, and not its size. The other quantities are unchecked. No measured shift was compared for Sn. No measured shift was compared for Tm.", "limits": "There is no silicon channel, gate metal or fixed charge, and the layer was put at the interface by hand. The potentials have no explicit long-range electrostatics. PET-MAD's energies favour large dipoles more than r²SCAN's do, so it probably exaggerates differences between layers. The slab's free faces can set its gap. The melt's height is fixed by an assumed volume for each oxide, which the added thickness mostly repeats.", "note": "This is one small glass. Its step scatters from glass to glass by 0.6 to 1.2 V, depending on the layer, so only the mean of many is a prediction. A state's shares are as our DFT code divides it among the atoms, and another division would give other shares.", "caution": "Some of these results are doubtful; see the notes after them.", "zero_of_the_shifts": "The blank only adds HfO₂ to HfO₂, which should shift nothing, yet its vacuum step lies 0.26 ± 0.05 V from that of the stack with no layer, for an unknown cause. So the zero of these shifts is unsure by about that much, and those from the blank were mostly more negative than the measured ones. This layer's mean shift is negative from the blank and positive from the stack with no layer, so the calculation doesn't show which way it moves a threshold.", "threshold_shift_of_all_cells_V": {"mean": -0.07, "standard_error": 0.075, "cells": 117, "mean_from_the_stack_with_no_layer": 0.19}, "r2SCAN": {"vacuum_step_hafnia_less_silica_eV": -1.823, "slab_gap_eV": 3.039, "highest_filled_state_shares": {"O": 0.96, "Si": 0.02, "Hf": 0.0, "Sn": 0.0, "Tm": 0.01}, "lowest_empty_state_shares": {"O": 0.57, "Si": 0.03, "Hf": 0.08, "Sn": 0.3, "Tm": 0.01}, "threshold_shift_V": 0.769, "largest_force_left_eV_per_angstrom": 0.089, "dopants": {"Sn": {"effective_coordination_number": 4.73, "oxygen_bond_angstrom": 2.016, "share_of_its_oxygens_on_Si": 0.44, "share_of_its_oxygens_on_Hf": 0.59}, "Tm": {"effective_coordination_number": 4.97, "oxygen_bond_angstrom": 2.19, "share_of_its_oxygens_on_Si": 0.6, "share_of_its_oxygens_on_Hf": 0.4}}, "Si_O_Si_bridges": 38, "oxygens_on_one_Si": 20, "O_O_bonds": 0}, "structure_from_the_learned_potentials": {"cell_angstrom": [10.5, 10.5, 29.0], "elements": "O Si O O O Si Si Si Si O O Si O O Si O O Si O O O Si O O O O O Si Si Si O O O O O Si O Si O Si O O O Si Si O O O Si Si O O Si O Si O O O O O O Si O O Si O O O O O O Si Hf O O Hf O Hf O Hf O O Hf O Hf O O O O O Hf Hf Hf O O Hf O O O Hf O Hf O Hf O O O O Hf Hf Hf Hf O Hf O O O Hf O O O O O Hf O Hf O O O O Hf O O O O Hf O O O O O Hf O O O Sn Sn O O O O Sn Tm O O O O O Sn O Sn O Sn O O O Tm", "tags": "00010110100001111010110111100011010001011100000110011110100001100101011122221121112222111111222122112222111122111222211221212211111221112122221111111111111111111111111", "positions_angstrom": [[9.705, 2.914, 5.162], [5.353, 4.503, 6.573], [2.316, 9.972, 5.687], [5.898, 3.855, 10.512], [0.91, 6.389, 7.502], [7.868, 7.122, 15.671], [6.023, 9.643, 10.994], [0.956, 6.766, 5.903], [3.883, 5.179, 15.326], [6.154, 0.969, 7.768], [7.594, 1.298, 5.6], [10.492, 2.656, 8.312], [0.578, 3.699, 7.217], [8.483, 8.387, 10.129], [4.795, 2.764, 10.963], [1.479, 7.25, 9.906], [2.229, 10.228, 10.164], [9.18, 1.547, 5.938], [5.474, 9.699, 9.494], [6.654, 5.392, 6.193], [0.851, 4.689, 11.331], [2.919, 10.14, 11.64], [1.204, 1.643, 8.69], [2.447, 8.761, 12.411], [9.346, 5.958, 9.966], [5.379, 2.192, 12.345], [8.938, 4.44, 12.074], [7.882, 5.614, 7.199], [3.874, 9.891, 6.223], [2.011, 6.292, 8.688], [0.878, 6.172, 18.236], [6.666, 6.282, 9.928], [5.508, 2.968, 6.056], [2.611, 6.155, 15.286], [10.183, 0.298, 5.589], [0.75, 9.684, 6.152], [4.953, 0.424, 5.52], [8.121, 6.965, 9.511], [9.308, 1.839, 7.537], [2.434, 4.603, 10.885], [10.058, 10.465, 10.026], [3.287, 3.3, 11.234], [0.666, 5.363, 5.08], [6.073, 1.426, 6.202], [3.725, 6.947, 6.386], [9.153, 5.271, 6.354], [5.13, 4.514, 8.194], [2.353, 4.815, 9.273], [9.806, 4.579, 10.726], [10.303, 4.247, 5.895], [4.221, 5.457, 5.928], [9.897, 3.362, 9.651], [0.947, 0.079, 9.17], [0.537, 8.758, 17.944], [6.308, 4.812, 9.3], [3.804, 10.355, 7.787], [6.1, 1.384, 19.937], [2.442, 7.147, 5.45], [4.506, 8.368, 6.148], [0.769, 9.697, 7.785], [0.193, 8.203, 5.686], [8.881, 9.762, 10.942], [6.356, 8.444, 12.002], [7.91, 7.113, 7.849], [4.909, 0.551, 8.737], [3.068, 5.819, 11.737], [7.689, 4.542, 8.42], [4.544, 1.689, 9.781], [3.37, 6.848, 7.982], [2.451, 0.708, 12.738], [7.419, 0.059, 10.996], [7.36, 1.27, 15.71], [0.828, 6.461, 23.481], [0.819, 2.459, 21.913], [0.827, 4.984, 22.098], [4.325, 1.207, 23.494], [9.624, 8.904, 20.232], [0.632, 7.518, 19.73], [2.577, 5.311, 23.914], [0.871, 2.652, 19.343], [2.259, 8.752, 20.094], [4.783, 9.206, 17.97], [6.075, 3.87, 22.387], [6.077, 0.059, 23.92], [0.824, 1.204, 23.493], [7.823, 10.238, 22.099], [0.798, 0.683, 19.012], [2.555, 3.415, 20.133], [2.768, 7.913, 17.278], [4.835, 4.941, 14.021], [6.084, 4.988, 18.092], [4.436, 2.572, 19.843], [7.826, 6.46, 23.484], [4.322, 7.708, 21.906], [0.825, 10.239, 22.092], [9.504, 5.279, 17.824], [2.574, 2.501, 23.868], [7.821, 2.461, 21.908], [6.304, 0.891, 16.907], [6.333, 10.348, 18.682], [6.078, 7.75, 23.861], [7.825, 1.209, 23.492], [4.326, 10.235, 22.105], [2.575, 3.869, 22.392], [9.661, 3.423, 20.239], [4.599, 10.159, 11.8], [7.401, 0.122, 14.538], [6.428, 7.959, 15.507], [6.075, 9.122, 22.389], [9.574, 9.125, 22.378], [2.673, 9.698, 18.363], [3.703, 1.913, 16.808], [8.345, 0.972, 18.978], [4.326, 6.455, 23.489], [2.569, 7.753, 23.859], [9.568, 2.505, 23.87], [7.821, 7.71, 21.899], [1.109, 7.231, 16.188], [10.193, 5.754, 15.984], [9.576, 5.316, 23.912], [4.325, 4.984, 22.098], [1.856, 2.521, 17.307], [9.576, 7.756, 23.849], [2.468, 10.275, 14.536], [4.322, 2.457, 21.908], [2.574, 9.121, 22.384], [4.757, 3.384, 18.004], [9.071, 8.204, 15.713], [10.196, 3.386, 17.751], [6.292, 9.113, 20.3], [7.605, 7.648, 19.802], [9.577, 0.061, 23.909], [6.076, 5.309, 23.912], [9.254, 6.422, 19.549], [7.711, 6.209, 17.061], [7.78, 2.68, 19.817], [2.571, 0.059, 23.912], [6.113, 6.486, 19.285], [7.825, 4.988, 22.096], [0.828, 7.71, 21.895], [6.072, 2.502, 23.863], [9.574, 3.872, 22.393], [6.052, 3.883, 20.208], [7.948, 6.125, 14.396], [9.446, 9.552, 12.429], [5.129, 2.945, 14.113], [0.202, 2.418, 16.009], [10.301, 3.489, 14.448], [0.287, 6.708, 13.3], [1.118, 8.806, 14.97], [4.066, 8.912, 14.799], [1.575, 7.09, 11.885], [9.64, 9.864, 14.471], [4.212, 1.28, 14.881], [2.705, 0.127, 16.564], [3.746, 0.984, 18.778], [6.841, 2.711, 15.124], [7.89, 9.014, 18.239], [9.643, 10.08, 18.557], [0.738, 0.856, 14.916], [4.593, 7.925, 16.449], [3.613, 3.611, 15.637], [9.59, 5.195, 13.828], [8.958, 1.203, 16.211], [4.833, 5.862, 16.567], [7.782, 3.988, 18.256], [5.896, 9.318, 13.802]]}, "structure_after_r2SCAN": {"cell_angstrom": [10.5, 10.5, 29.0], "elements": "O Si O O O Si Si Si Si O O Si O O Si O O Si O O O Si O O O O O Si Si Si O O O O O Si O Si O Si O O O Si Si O O O Si Si O O Si O Si O O O O O O Si O O Si O O O O O O Si Hf O O Hf O Hf O Hf O O Hf O Hf O O O O O Hf Hf Hf O O Hf O O O Hf O Hf O Hf O O O O Hf Hf Hf Hf O Hf O O O Hf O O O O O Hf O Hf O O O O Hf O O O O Hf O O O O O Hf O O O Sn Sn O O O O Sn Tm O O O O O Sn O Sn O Sn O O O Tm", "tags": "00010110100001111010110111100011010001011100000110011110100001100101011122221121112222111111222122112222111122111222211221212211111221112122221111111111111111111111111", "positions_angstrom": [[9.705, 2.914, 5.162], [5.353, 4.503, 6.573], [2.316, 9.972, 5.687], [5.901, 3.831, 10.502], [0.91, 6.389, 7.502], [7.481, 6.975, 15.481], [5.99, 9.685, 11.038], [0.956, 6.766, 5.903], [3.617, 4.981, 15.105], [6.154, 0.969, 7.768], [7.594, 1.298, 5.6], [10.492, 2.656, 8.312], [0.578, 3.699, 7.217], [8.37, 8.416, 10.076], [4.777, 2.759, 10.931], [1.44, 7.242, 9.906], [2.167, 10.198, 10.11], [9.18, 1.547, 5.938], [5.474, 9.72, 9.523], [6.654, 5.392, 6.193], [0.785, 4.64, 11.32], [2.796, 10.124, 11.589], [1.204, 1.643, 8.69], [2.204, 8.777, 12.375], [9.334, 5.993, 9.99], [5.384, 2.091, 12.267], [8.803, 4.347, 11.954], [7.882, 5.614, 7.199], [3.874, 9.891, 6.223], [2.011, 6.292, 8.688], [0.473, 6.098, 17.984], [6.647, 6.271, 9.928], [5.508, 2.968, 6.056], [2.323, 5.932, 15.054], [10.183, 0.298, 5.589], [0.75, 9.684, 6.152], [4.953, 0.424, 5.52], [8.088, 6.967, 9.5], [9.308, 1.839, 7.537], [2.394, 4.622, 10.937], [9.988, 10.502, 9.956], [3.307, 3.351, 11.281], [0.666, 5.363, 5.08], [6.073, 1.426, 6.202], [3.725, 6.947, 6.386], [9.153, 5.271, 6.354], [5.13, 4.514, 8.194], [2.37, 4.839, 9.323], [9.754, 4.563, 10.683], [10.303, 4.247, 5.895], [4.221, 5.457, 5.928], [9.86, 3.362, 9.614], [0.9, 0.088, 9.141], [0.169, 8.683, 17.708], [6.303, 4.8, 9.297], [3.804, 10.355, 7.787], [5.674, 1.26, 19.788], [2.442, 7.147, 5.45], [4.506, 8.368, 6.148], [0.769, 9.697, 7.785], [0.193, 8.203, 5.686], [8.827, 9.774, 10.86], [6.312, 8.587, 12.15], [7.91, 7.113, 7.849], [4.909, 0.551, 8.737], [2.914, 5.852, 11.848], [7.689, 4.542, 8.42], [4.482, 1.701, 9.747], [3.37, 6.848, 7.982], [2.325, 0.699, 12.68], [7.392, 0.097, 10.988], [7.168, 1.162, 15.727], [0.424, 6.323, 23.261], [0.415, 2.321, 21.693], [0.423, 4.846, 21.877], [3.922, 1.069, 23.273], [9.226, 8.798, 19.973], [0.227, 7.441, 19.499], [2.173, 5.173, 23.693], [0.478, 2.508, 19.198], [1.872, 8.645, 19.869], [4.384, 9.074, 17.759], [5.671, 3.732, 22.167], [5.674, -0.079, 23.699], [0.42, 1.066, 23.272], [7.42, 10.1, 21.878], [0.401, 0.573, 18.752], [2.163, 3.302, 19.936], [2.386, 7.75, 17.06], [4.712, 4.764, 13.914], [5.744, 4.833, 17.915], [4.032, 2.446, 19.619], [7.422, 6.322, 23.263], [3.918, 7.57, 21.685], [0.422, 10.101, 21.871], [9.132, 5.122, 17.64], [2.17, 2.363, 23.647], [7.417, 2.322, 21.687], [6.037, 0.809, 16.842], [5.9, 10.199, 18.564], [5.674, 7.612, 23.641], [7.421, 1.071, 23.271], [3.923, 10.097, 21.884], [2.172, 3.731, 22.171], [9.258, 3.3, 20.034], [4.455, 10.106, 11.759], [7.226, 0.066, 14.522], [6.07, 7.857, 15.378], [5.671, 8.984, 22.169], [9.171, 8.987, 22.157], [2.248, 9.567, 18.119], [3.449, 1.741, 16.59], [7.941, 0.77, 18.972], [3.922, 6.317, 23.268], [2.165, 7.615, 23.638], [9.164, 2.367, 23.649], [7.417, 7.572, 21.678], [0.784, 7.002, 15.926], [9.873, 5.516, 15.785], [9.173, 5.177, 23.691], [3.921, 4.846, 21.878], [1.59, 2.399, 17.093], [9.172, 7.618, 23.628], [2.081, 10.068, 14.35], [3.918, 2.318, 21.688], [2.17, 8.983, 22.163], [4.41, 3.226, 17.778], [8.728, 8.004, 15.558], [9.896, 3.253, 17.588], [5.887, 8.933, 20.105], [7.26, 7.53, 19.573], [9.173, -0.077, 23.689], [5.672, 5.171, 23.691], [8.881, 6.277, 19.349], [7.358, 6.037, 16.859], [7.379, 2.525, 19.626], [2.167, -0.08, 23.692], [5.774, 6.363, 19.057], [7.421, 4.85, 21.876], [0.424, 7.572, 21.674], [5.669, 2.363, 23.642], [9.17, 3.734, 22.172], [5.65, 3.762, 19.98], [7.609, 5.973, 14.215], [9.464, 9.441, 12.291], [5.061, 2.789, 14.043], [-0.048, 2.252, 15.878], [9.795, 3.24, 14.362], [0.088, 6.534, 13.312], [0.757, 8.636, 14.791], [3.681, 8.749, 14.683], [1.352, 7.056, 11.887], [9.309, 9.682, 14.333], [4.263, 1.046, 14.743], [2.393, 0.019, 16.317], [3.385, 0.83, 18.568], [6.747, 2.631, 15.136], [7.467, 8.9, 18.013], [9.219, 10.005, 18.211], [0.378, 0.695, 14.734], [4.236, 7.737, 16.291], [3.331, 3.39, 15.351], [9.286, 5.038, 13.758], [8.74, 0.944, 16.346], [4.481, 5.682, 16.396], [7.431, 3.812, 18.047], [5.488, 9.502, 13.84]]}, "notes_on_the_results": {"known_limit": "Where our DFT code holds a lanthanide's 4f shell in the core, it uses pslibrary's PAW files with an added f projector. That projector was set by agreement with VASP, so a repeat in VASP isn't wholly independent. "}, "run_times": ["melt and quench of 2 cells with the learned potential PET-MAD, 64 runs (167 atoms): 2,134 to 5,450 s each on 4 vCPUs (AMD EPYC, Intel Xeon).", "r²SCAN relaxation in our DFT code, 127 runs (167 atoms): 148 to 1,973 s each on 16 vCPUs (AMD EPYC, Intel Xeon).", "HSE06 single point in our DFT code, 4 runs (167 atoms): 492 to 807 s each on 16 vCPUs (AMD EPYC)."]}